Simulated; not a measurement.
{"formula": "ZrRh3Ge2", "space_group": "P6_3/mmc", "property": "orbital make-up of the electronic states", "method": {"name": "r²SCAN, with Löwdin's projections of the states", "program": "our DFT code", "known_error": "In our tests on 61 crystals, our DFT code and VASP agreed within 0.05 eV on a centre and 1 point on a share nine times in ten, but another choice of orbitals often changes a share by 10 to 60% of itself, and typically moves a centre by 0.1 eV, or by 0.3 for an early metal's d and 0.7 for a metal's p."}, "notes": ["Our DFT code projects the states on free atoms' orbitals, made orthogonal by Löwdin's method, and our own script averages over energy, so counts and shares are approximate.", "A shell's centre is the mean energy of the middle 80% of its filled states, over all its element's atoms, and its marks are the means around their 10% and 90% points. Its count includes its share of the bonds, so a formally empty shell has one too.", "Energies are from the Fermi level, and states are counted down to −12 eV, or −17 for Zr 4d, Ge 4s and Ge 4p. A shell may have gaps between its marks, so its centre is a mean and needn't be a level. Weight in a distant band can pull a mark far out, and the centre too.", "Densities of states are of both spins, and are converged to about 5%, except beside narrow peaks and in dips. Those at the Fermi level are averaged over about 0.1 eV, so beside a steep edge they take in its tail.", "The rest of the states lies in shells that aren't named, such as most elements' outer s, or in no orbital, as between the atoms. Most metals' empty p shells aren't projected on, so their neighbours' counts and shares take in part of that weight."], "structure": {"cell": {"a": 4.252, "c": 11.72}, "sites": [["Zr", "2b", 0, 0, 0.25], ["Rh", "2a", 0, 0, 0], ["Rh", "4f", "1/3", "2/3", 0.1256], ["Ge", "4f", "1/3", "2/3", 0.5921]], "relaxed_in": "r²SCAN", "starting_structure": "a calculated one from the Alexandria database"}, "values": {"filled_shells": {"Zr 4d": {"electrons_per_atom": 2.8, "centre_eV": -2.92, "lower_mark_eV": -6.4, "upper_mark_eV": -0.6}, "Rh 4d": {"electrons_per_atom": 8.3, "centre_eV": -3.18, "lower_mark_eV": -5.4, "upper_mark_eV": -1.4}, "Ge 4s": {"electrons_per_atom": 1.3, "centre_eV": -9.81, "lower_mark_eV": -11.2, "upper_mark_eV": -4.7}, "Ge 4p": {"electrons_per_atom": 2.8, "centre_eV": -4.29, "lower_mark_eV": -6.6, "upper_mark_eV": -1.1}}, "states_at_the_fermi_level_per_eV_per_atom": 0.29, "mean_states_per_eV_per_atom_in_ranges_from_the_fermi_level": {"−1.5 to 0 eV": 0.5, "−0.3 to 0 eV": 0.3, "0 to 0.3 eV": 0.25, "0 to 1.5 eV": 0.53}, "shares_at_the_fermi_level_percent": {"Rh 4d": 36, "Zr 4d": 34, "Ge 4p": 17, "Ge 4s": 3, "the rest": 10}, "states_at_the_fermi_level_per_eV_per_atom_of_its_element": {"Zr 4d": 0.6, "Rh 4d": 0.21, "Ge 4s": 0.022, "Ge 4p": 0.15}}, "ground_state": {"method": "r²SCAN", "program": "our DFT code", "energy_above_hull_meV_per_atom": 0, "magnetic_order": "none"}, "notes_on_the_results": {"notes": ["Within 1.5 eV of the Fermi level the density of states, per eV and atom and averaged over about 0.1 eV, is highest (0.90) at the lower end of that range. Within 1.5 eV of the Fermi level it is lowest (0.24) at +0.20 eV."]}, "run_times": {"this_property": ["Our DFT code, r²SCAN single point with density of states (12 atoms, 300 k-points, 1,944-point k-mesh for the density of states): 17 s on 16 vCPUs (AMD EPYC)."]}}